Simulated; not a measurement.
{"formula": "Ti3NiBi", "space_group": "P2_1/m", "property": "orbital make-up of the electronic states", "method": {"name": "r²SCAN, with Löwdin's projections of the states", "program": "our DFT code", "known_error": "In our tests on 61 crystals, our DFT code and VASP agreed within 0.05 eV on a centre and 1 point on a share nine times in ten, but another choice of orbitals often changes a share by 10 to 60% of itself, and typically moves a centre by 0.1 eV, or by 0.3 for an early metal's d and 0.7 for a metal's p."}, "notes": ["Our DFT code projects the states on free atoms' orbitals, made orthogonal by Löwdin's method, and our own script averages over energy, so counts and shares are approximate.", "A shell's centre is the mean energy of the middle 80% of its filled states, over all its element's atoms, and its marks are the means around their 10% and 90% points. Its count includes its share of the bonds, so a formally empty shell has one too.", "Energies are from the Fermi level, and states are counted down to −12 eV, or −17 for Ti 3d, Bi 6s and Bi 6p. A shell may have gaps between its marks, so its centre is a mean and needn't be a level. Weight in a distant band can pull a mark far out, and the centre too.", "Densities of states are of both spins, and are converged to about 5%, except beside narrow peaks and in dips. Those at the Fermi level are averaged over about 0.1 eV, so beside a steep edge they take in its tail.", "The rest of the states lies in shells that aren't named, such as most elements' outer s, or in no orbital, as between the atoms. Most metals' empty p shells aren't projected on, so their neighbours' counts and shares take in part of that weight.", "These states are calculated without spin–orbit coupling, which would split Bi 6p.", "The remaining notes are on the crystal's structure and ground state.", "r²SCAN can give a metal moments that are too large, or that the real one lacks, and can choose the wrong order."], "structure": {"cell": {"a": 7.012, "b": 3.775, "c": 7.309, "beta": 111.66}, "sites": [["Ti", "2e", 0.0027, 0.25, 0.3202], ["Ti", "2e", 0.2948, 0.25, 0.1114], ["Ti", "2e", 0.6639, 0.25, 0.5597], ["Ni", "2e", 0.9207, 0.25, 0.8999], ["Bi", "2e", 0.3393, 0.25, 0.7338]], "relaxed_in": "r²SCAN", "starting_structure": "a calculated one from the Alexandria database"}, "values": {"filled_shells": {"Ti 3d": {"electrons_per_atom": 3.0, "centre_eV": -1.66, "lower_mark_eV": -3.9, "upper_mark_eV": -0.4}, "Ni 3d": {"electrons_per_atom": 8.8, "centre_eV": -2.68, "lower_mark_eV": -3.7, "upper_mark_eV": -1.5}, "Bi 6s": {"electrons_per_atom": 1.7, "centre_eV": -11.78, "lower_mark_eV": -12.4, "upper_mark_eV": -8.8}, "Bi 6p": {"electrons_per_atom": 3.9, "centre_eV": -3.49, "lower_mark_eV": -5.2, "upper_mark_eV": -1.4}}, "states_at_the_fermi_level_per_eV_per_atom": 0.56, "mean_states_per_eV_per_atom_in_ranges_from_the_fermi_level": {"−1.5 to 0 eV": 0.91, "−0.3 to 0 eV": 0.52, "0 to 0.3 eV": 0.8, "0 to 1.5 eV": 1.16}, "shares_at_the_fermi_level_percent": {"Ti 3d": 77, "Ni 3d": 10, "Bi 6p": 4, "the rest": 9}, "states_at_the_fermi_level_per_eV_per_atom_of_its_element": {"Ti 3d": 0.73, "Ni 3d": 0.27, "Bi 6s": 0.01, "Bi 6p": 0.1}}, "ground_state": {"method": "r²SCAN", "program": "our DFT code", "energy_above_hull_meV_per_atom": 69, "magnetic_order": "antiferromagnetic"}, "notes_on_the_results": {"notes": ["Within 1.5 eV of the Fermi level the density of states, per eV and atom and averaged over about 0.1 eV, is highest (1.40) at the upper end of that range. Within 1.5 eV of the Fermi level it is lowest (0.48) at −0.10 eV."]}, "run_times": {"this_property": ["Our DFT code, r²SCAN single point with density of states (20 atoms, 150 k-points, 765-point k-mesh for the density of states, spin-polarised): 3.5 min on 16 vCPUs (Intel Xeon)."]}}